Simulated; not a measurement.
{"formula": "Sb3O2S2", "space_group": "C2/m", "property": "relaxed structure and formation energy", "method": {"name": "r²SCAN+rVV10", "program": "our DFT code", "known_error": "On layered crystals in our tests, it missed measured formation enthalpies by 0.08 eV per atom and volumes by 1.9% on average. Its competing phases and elements may have used any of our builds. Put on one zero, their energies agreed within 0.13 meV per atom in nine of ten, but about one magnetic run in fifty ended in another state."}, "notes": ["A learned potential took the relaxation's first steps, and DFT finished it. No distortion of lower symmetry was looked for, except any that an order of spins or orbitals brings, so the crystal may be unstable against one.", "The values with spin–orbit coupling rest on a further run, with no atom moved. All the others leave it out. In our tests on six compounds, our DFT code and VASP differed by 0.01 eV per atom on average in the coupling's effect on the formation energy.", "The hull is built from a list of measured and predicted phases of these elements, in the same method. Most of those were relaxed by a learned potential and then loosely by DFT, which in a few left the potential's cell as it was.", "The states at the Fermi level are averaged over about 0.1 eV.", "A label such as Sb1 counts that element's sites, in the structure's order.", "The formation energy is relative to rhombohedral Sb, O₂ molecules and orthorhombic S₈.", "Our list of phases has no other structure of this formula, so none was compared."], "values": {"formation_energy_eV_per_atom": -0.762, "energy_above_hull_meV_per_atom": 83, "cohesive_energy_eV_per_atom": 3.65, "band_gap_eV": 0.0, "states_at_fermi_level_per_eV_per_atom": 0.26, "unenhanced_sommerfeld_coefficient_mJ_per_K2_per_mol_of_atoms": 0.61, "density_g_per_cm3": 5.37, "volume_Å3_per_atom": 20.38, "magnetic_order": "none", "formation_energy_with_spin_orbit_eV_per_atom": -0.75, "band_gap_with_spin_orbit_eV": 0.0, "states_at_fermi_level_with_spin_orbit_per_eV_per_atom": 0.26, "dimensions_of_bonding": 2, "is_polar": false, "nearest_neighbours_Å": {"Sb–O": 2.05, "Sb–S": 2.57}, "neighbours": {"Sb1": "4 S at 2.74 Å and 2 Sb at 3.18 Å [SbS₄ square, angles 85 to 95°]", "Sb2": "3 O (1 at 2.05 and 2 at 2.14 Å), 1 S at 2.57 Å and 1 Sb at 3.18 Å [SbO₃S, all to one side, with angles of 72, 90 and 144°]", "O": "3 Sb (1 at 2.05 and 2 at 2.14 Å)", "S": "3 Sb (1 at 2.57 and 2 at 2.74 Å)"}, "lowest_mixture_of_other_formulas": [{"formula": "Sb2OS2", "space_group": "P-1", "share_of_atoms": 0.714, "formation_energy_eV_per_atom": -0.7, "structure_is_from": "the Materials Project"}, {"formula": "Sb2O3", "space_group": "Pccn", "share_of_atoms": 0.238, "formation_energy_eV_per_atom": -1.449, "structure_is_from": "the Materials Project"}, {"formula": "Sb", "share_of_atoms": 0.048}], "energy_above_that_mixture_meV_per_atom": 83}, "structure": {"cell": {"a": 12.304, "b": 4.063, "c": 6.143, "beta": 111.66}, "sites": [["Sb", "2a", 0, 0, 0], ["Sb", "4i", 0.1907, 0, 0.7648], ["O", "4i", 0.2802, 0, 0.1192], ["S", "4i", 0.386, 0, 0.7031]], "relaxed_in": "r²SCAN+rVV10", "before_relaxation": {"source": "a calculated one from the Alexandria database", "space_group": "C2/m", "cell": {"a": 12.622, "b": 4.123, "c": 6.32, "beta": 111.85}, "sites": [["Sb", "2a", 0, 0, 0], ["Sb", "4i", 0.1952, 0, 0.7689], ["O", "4i", 0.2785, 0, 0.1183], ["S", "4i", 0.3864, 0, 0.7102]]}}, "notes_on_the_results": {"notes": ["Through its 4 S, Sb1 shares edges with 2 Sb, and corners with 4 Sb (Sb–S–Sb 100°). Through its 3 O and 1 S, Sb2 shares edges with 2 Sb, and corners with 4 Sb (Sb–O/S–Sb 100 to 144°).", "The strongest bonds, judged by their lengths, form layers, and the shortest contact between those is O–S at 3.33 Å.", "The Sb₂O₃ in the mixture lies 4 meV per atom below its usual form, which is in space group Fd-3m (COD 9007609).", "No lower state came from starting with parallel or opposed spins."]}, "run_times": {"relaxation_and_ground_state": ["The learned potential PET-MAD, first guess at the structure, which DFT may not use (7 atoms): 18 s on 4 vCPUs (AMD EPYC).", "Our DFT code, r²SCAN+rVV10 single point, 6 runs (7 atoms): from 7 s (72 k-points, spin-polarised) to 8 s (288 k-points, light settings) on 4 vCPUs, summing to 45 s.", "Our DFT code, r²SCAN+rVV10 single point, 6 runs (spin-polarised, light settings): from 4 s (7 atoms, 225 k-points) to 12 s (14 atoms, 144 k-points) on 16 vCPUs (AMD EPYC), summing to 45 s.", "Our DFT code, r²SCAN+rVV10 relaxation, 2 runs (7 atoms): 13 s (270 k-points, 10 steps) and 16 s (640 k-points, 8 steps) on 16 vCPUs.", "Our DFT code, r²SCAN+rVV10 single point with band energies (7 atoms, 360 k-points, bands at 463 k-points): 9 s on 16 vCPUs (AMD EPYC).", "Our DFT code, r²SCAN+rVV10 single point with density of states (7 atoms, 135 k-points, 1,080-point k-mesh for the density of states): 7 s on 16 vCPUs (AMD EPYC).", "Our DFT code, r²SCAN+rVV10+SOC single point with density of states (7 atoms, 135 k-points, 1,080-point k-mesh for the density of states): 20 s on 16 vCPUs (AMD EPYC).", "Together these used 34 vCPU-minutes."]}}